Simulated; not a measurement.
{"material": "amorphous SiO₂/largely crystalline HfO₂ with an oxide layer of 50% Al and 50% Na", "family": "dipole layers between amorphous silica and largely crystalline hafnia", "design": {"dopant": "Na", "codopant": "Al", "share": 50}, "added_cations_1e14_per_cm2": {"Al": 3.63, "Na": 3.63}, "method": "Learned potentials made this structure. NEP89 quenched the two films, and PET-MAD relaxed them, and then, with every mass set to 25 u, melted the middle of the stack at 5000 K, held it at 3200 K for 4.5 ps, cooled it to 1400 K in 9 ps and then to 100 K, and relaxed it. r²SCAN at 500 eV (PAW, Γ point, dipole correction) then relaxed it for up to 12 steps, towards 0.12 eV/Å. Atoms tagged 0 stayed where the potentials put them, and those tagged 2 moved as one body. The undoped stacks' and crystalline oxides' values were calculated beforehand in the DFT code, with the same PAW files. A threshold shift is the vacuum step of a blank, which is the same stack with a layer of HfO₂, less this stack's.", "check_against_measurements": "This method missed its check: for six elements, differences between mean shifts were 0.32 V off, where 0.25 was allowed and predicting no change gives 0.44. That supports a large change's direction, and not its size. The other quantities are unchecked. Measured with Al alone, in other stacks: +40 mV for each 10¹⁴/cm² (Suarez-Segovia et al., IEEE Electron Device Letters), and +0.12 V for 0.56 nm of its oxide (Zheng et al., IEEE Transactions on Electron Devices, 2022). No measured shift was compared for Na.", "limits": "There is no silicon channel, gate metal or fixed charge, and the layer was put at the interface by hand. The potentials have no explicit long-range electrostatics. PET-MAD's energies favour large dipoles more than r²SCAN's do, so it probably exaggerates differences between layers. The slab's free faces can set its gap. The melt's height is fixed by an assumed volume for each oxide, which the added thickness mostly repeats.", "note": "This is one small glass. Its step scatters from glass to glass by 0.6 to 1.2 V, depending on the layer, so only the mean of many is a prediction. A state's shares are as the DFT code divides it among the atoms, and another division would give other shares.", "zero_of_the_shifts": "The blank only adds HfO₂ to HfO₂, which should shift nothing, yet its vacuum step lies 0.26 ± 0.05 V from that of the stack with no layer, for an unknown cause. So the zero of these shifts is unsure by about that much, and those from the blank were mostly more negative than the measured ones.", "threshold_shift_of_all_cells_V": {"mean": -0.811, "standard_error": 0.077, "cells": 125, "mean_from_the_stack_with_no_layer": -0.545}, "r2SCAN": {"vacuum_step_hafnia_less_silica_eV": -0.484, "slab_gap_eV": 4.268, "highest_filled_state_shares": {"O": 0.95, "Si": 0.0, "Hf": 0.02, "Na": 0.01, "Al": 0.02}, "lowest_empty_state_shares": {"O": 0.61, "Si": 0.15, "Hf": 0.16, "Na": 0.06, "Al": 0.02}, "threshold_shift_V": -0.312, "largest_force_left_eV_per_angstrom": 0.119, "dopants": {"Al": {"effective_coordination_number": 3.92, "oxygen_bond_angstrom": 1.775, "share_of_its_oxygens_on_Si": 0.57, "share_of_its_oxygens_on_Hf": 0.43}, "Na": {"effective_coordination_number": 4.3, "oxygen_bond_angstrom": 2.393, "share_of_its_oxygens_on_Si": 0.5, "share_of_its_oxygens_on_Hf": 0.61}}, "Si_O_Si_bridges": 43, "oxygens_on_one_Si": 10, "O_O_bonds": 0}, "structure_from_the_learned_potentials": {"cell_angstrom": [10.5, 10.5, 28.0], "elements": "O Si O O Si O O O Si O O O Si Si O O Si O O Si Si Si O O O O O O O Si Si O O Si O Si Si O Si O O O O O O O Si O O Si O Si O Si O Si O O O Si O O O Si O O Si Si O O O O O O Hf O O Hf O Hf O Hf O O Hf O O O O O O Hf O O Hf Hf O O Hf O Hf O O O O O O Hf Hf Hf O Hf O Hf Hf O Hf O O O O Hf O O O Hf Hf O O Hf O O O Hf O O Hf O O O Hf O O O Na Na O O O O Na Al Al O Al Na O O O Al", "tags": "1110100111100111100000000110110111001101000010001111101001101001000010112221222212112121221121211111221121111122211211221122122112221211122212211111111111111111", "positions_angstrom": [[8.127, 8.998, 13.077], [9.454, 8.945, 12.184], [5.922, 6.093, 9.055], [5.727, 4.44, 7.231], [5.826, 8.389, 10.97], [9.86, 3.636, 5.831], [4.069, 10.345, 7.569], [7.241, 7.957, 10.273], [1.982, 1.322, 10.844], [7.093, 3.979, 9.716], [5.562, 7.483, 12.313], [3.89, 1.062, 5.227], [5.192, 7.603, 6.015], [4.366, 2.307, 13.582], [0.876, 4.553, 9.606], [3.202, 5.818, 9.133], [1.575, 5.944, 9.136], [2.062, 2.992, 5.58], [9.553, 6.292, 5.989], [6.739, 4.906, 8.388], [4.602, 10.347, 6.024], [10.162, 10.208, 6.457], [0.714, 2.523, 7.767], [4.682, 3.587, 5.143], [3.867, 2.398, 7.486], [6.508, 6.152, 14.483], [4.824, 1.113, 14.535], [0.279, 1.008, 5.66], [8.892, 2.243, 9.034], [8.424, 8.616, 9.348], [3.622, 2.554, 5.866], [1.16, 7.054, 10.239], [4.839, 1.914, 12.028], [5.423, 7.282, 13.931], [6.201, 0.14, 6.192], [4.479, 6.776, 8.859], [0.877, 6.847, 11.825], [0.506, 1.17, 10.167], [4.22, 1.172, 8.511], [3.03, 1.254, 9.616], [7.399, 4.626, 5.255], [4.439, 8.884, 5.317], [8.222, 4.952, 7.702], [5.248, 6.187, 5.22], [5.552, 1.329, 9.424], [1.017, 6.368, 7.696], [5.783, 4.693, 5.638], [9.318, 7.638, 8.324], [0.899, 5.219, 12.118], [0.574, 3.97, 11.094], [5.842, 10.007, 11.295], [5.864, 1.127, 11.031], [0.148, 9.71, 12.987], [8.778, 4.847, 6.155], [7.357, 1.85, 11.233], [7.301, 9.563, 6.694], [8.658, 9.953, 5.916], [1.704, 2.856, 11.447], [1.964, 7.672, 12.661], [10.303, 7.266, 7.08], [2.777, 2.53, 13.872], [10.142, 0.188, 8.011], [4.367, 7.405, 7.385], [8.185, 2.932, 10.305], [7.586, 9.566, 8.297], [0.325, 8.695, 6.426], [10.347, 1.604, 8.778], [0.586, 2.57, 6.152], [9.468, 3.537, 11.214], [6.732, 8.081, 6.292], [9.311, 9.299, 10.565], [4.592, 7.994, 9.961], [8.807, 9.463, 20.843], [5.307, 6.74, 21.042], [1.808, 8.214, 22.428], [7.045, 5.185, 19.117], [3.549, 1.818, 22.852], [0.054, 0.378, 21.322], [5.3, 4.211, 20.845], [0.054, 5.627, 21.329], [5.657, 5.182, 16.768], [5.31, 8.213, 22.432], [0.201, 3.189, 18.652], [8.354, 2.547, 17.808], [7.055, 0.376, 21.329], [1.857, 5.272, 14.921], [7.053, 1.816, 22.857], [5.326, 10.403, 16.734], [0.057, 9.509, 22.795], [1.805, 6.74, 21.04], [0.38, 7.633, 15.66], [8.918, 9.548, 18.755], [1.804, 1.49, 21.036], [2.895, 8.507, 17.207], [8.801, 2.963, 22.433], [1.873, 9.731, 18.421], [3.572, 0.024, 19.203], [7.077, 3.17, 15.438], [5.279, 9.623, 18.574], [5.576, 2.504, 17.904], [1.802, 2.962, 22.429], [7.06, 9.51, 22.805], [1.643, 6.109, 17.371], [0.053, 2.57, 15.631], [3.557, 7.07, 22.852], [5.67, 7.795, 18.054], [3.61, 5.186, 19.213], [5.304, 4.272, 18.566], [7.048, 6.829, 17.061], [1.836, 3.4, 15.383], [0.054, 1.815, 22.853], [3.555, 5.627, 21.327], [8.806, 6.74, 21.041], [10.311, 1.629, 17.438], [1.784, 4.552, 18.646], [8.804, 1.493, 21.04], [10.252, 6.898, 17.45], [0.257, 8.485, 18.516], [3.559, 9.512, 22.803], [0.058, 7.067, 22.856], [7.556, 0.52, 14.986], [8.872, 4.243, 18.686], [5.312, 9.46, 20.847], [5.305, 1.489, 21.043], [7.042, 10.442, 19.118], [8.808, 8.214, 22.429], [7.054, 5.625, 21.33], [10.448, 5.604, 19.182], [9.873, 7.327, 12.196], [3.554, 0.376, 21.326], [7.045, 4.258, 22.806], [1.811, 9.461, 20.842], [1.386, 0.466, 16.981], [5.301, 2.964, 22.431], [8.417, 7.664, 18.32], [0.019, 0.371, 19.223], [2.349, 7.203, 15.683], [8.796, 4.212, 20.848], [7.059, 7.066, 22.857], [1.802, 4.211, 20.846], [6.927, 1.582, 16.609], [0.047, 4.258, 22.802], [3.55, 4.261, 22.803], [2.568, 3.431, 17.21], [0.013, 9.863, 15.344], [8.975, 6.696, 14.267], [4.934, 3.807, 13.93], [8.791, 5.47, 17.015], [8.932, 0.163, 17.103], [5.646, 8.828, 14.52], [8.587, 2.232, 13.949], [4.408, 10.056, 15.19], [6.003, 4.505, 15.13], [2.387, 0.214, 11.913], [7.394, 9.36, 14.636], [3.187, 5.166, 13.054], [4.008, 6.805, 14.497], [7.877, 8.1, 15.773], [2.831, 9.399, 14.571], [1.936, 9.442, 13.014]]}, "structure_after_r2SCAN": {"cell_angstrom": [10.5, 10.5, 28.0], "elements": "O Si O O Si O O O Si O O O Si Si O O Si O O Si Si Si O O O O O O O Si Si O O Si O Si Si O Si O O O O O O O Si O O Si O Si O Si O Si O O O Si O O O Si O O Si Si O O O O O O Hf O O Hf O Hf O Hf O O Hf O O O O O O Hf O O Hf Hf O O Hf O Hf O O O O O O Hf Hf Hf O Hf O Hf Hf O Hf O O O O Hf O O O Hf Hf O O Hf O O O Hf O O Hf O O O Hf O O O Na Na O O O O Na Al Al O Al Na O O O Al", "tags": "1110100111100111100000000110110111001101000010001111101001101001000010112221222212112121221121211111221121111122211211221122122112221211122212211111111111111111", "positions_angstrom": [[8.143, 9.112, 12.907], [9.495, 9.01, 12.084], [5.919, 6.09, 9.055], [5.727, 4.44, 7.231], [5.851, 8.428, 10.894], [9.86, 3.636, 5.831], [4.069, 10.345, 7.569], [7.266, 7.957, 10.233], [1.988, 1.377, 10.814], [7.089, 3.982, 9.711], [5.582, 7.515, 12.208], [3.89, 1.062, 5.227], [5.192, 7.603, 6.015], [4.476, 2.483, 13.4], [0.837, 4.598, 9.573], [3.208, 5.811, 9.133], [1.584, 5.967, 9.134], [2.062, 2.992, 5.58], [9.553, 6.292, 5.989], [6.739, 4.906, 8.388], [4.602, 10.347, 6.024], [10.162, 10.208, 6.457], [0.714, 2.523, 7.767], [4.682, 3.587, 5.143], [3.867, 2.398, 7.486], [6.691, 6.313, 14.329], [4.83, 1.255, 14.347], [0.279, 1.008, 5.66], [8.904, 2.274, 8.996], [8.441, 8.625, 9.321], [3.622, 2.554, 5.866], [1.215, 7.094, 10.232], [4.89, 2.017, 11.856], [5.554, 7.4, 13.827], [6.201, 0.14, 6.192], [4.479, 6.776, 8.859], [0.9, 6.885, 11.813], [0.506, 1.17, 10.162], [4.22, 1.172, 8.511], [3.033, 1.276, 9.593], [7.399, 4.626, 5.255], [4.439, 8.884, 5.317], [8.222, 4.952, 7.702], [5.248, 6.187, 5.22], [5.592, 1.335, 9.342], [1.017, 6.368, 7.696], [5.783, 4.693, 5.638], [9.318, 7.638, 8.324], [0.88, 5.26, 12.081], [0.558, 4.02, 11.061], [5.855, 10.039, 11.214], [5.913, 1.151, 10.946], [0.201, 9.784, 12.842], [8.778, 4.847, 6.155], [7.415, 1.823, 11.17], [7.301, 9.563, 6.694], [8.658, 9.953, 5.916], [1.691, 2.911, 11.364], [1.999, 7.713, 12.645], [10.303, 7.266, 7.08], [2.907, 2.84, 13.632], [10.142, 0.188, 8.011], [4.367, 7.405, 7.385], [8.2, 2.946, 10.275], [7.586, 9.566, 8.297], [0.325, 8.695, 6.426], [10.347, 1.604, 8.778], [0.586, 2.57, 6.152], [9.463, 3.561, 11.195], [6.732, 8.081, 6.292], [9.356, 9.339, 10.471], [4.599, 8.029, 9.909], [8.954, 9.712, 20.543], [5.454, 6.989, 20.742], [1.955, 8.463, 22.128], [7.189, 5.444, 18.815], [3.696, 2.068, 22.552], [0.201, 0.627, 21.022], [5.447, 4.46, 20.546], [0.201, 5.876, 21.029], [5.813, 5.349, 16.54], [5.456, 8.463, 22.133], [0.356, 3.462, 18.34], [8.503, 2.784, 17.594], [7.202, 0.625, 21.029], [1.902, 5.525, 14.663], [7.2, 2.065, 22.557], [5.504, 10.586, 16.496], [0.204, 9.758, 22.495], [1.952, 6.989, 20.74], [0.481, 7.885, 15.414], [9.045, 9.794, 18.472], [1.951, 1.739, 20.736], [3.075, 8.782, 16.96], [8.948, 3.212, 22.133], [2.012, 10.002, 18.118], [3.707, 0.294, 18.911], [7.253, 3.322, 15.234], [5.394, 9.821, 18.328], [5.717, 2.688, 17.652], [1.948, 3.211, 22.129], [7.207, 9.759, 22.505], [1.799, 6.395, 17.118], [0.125, 2.814, 15.34], [3.704, 7.319, 22.552], [5.79, 7.99, 17.826], [3.765, 5.419, 18.919], [5.445, 4.452, 18.313], [7.172, 7.009, 16.876], [1.903, 3.663, 15.113], [0.201, 2.064, 22.553], [3.702, 5.876, 21.027], [8.953, 6.99, 20.741], [10.44, 1.888, 17.161], [1.94, 4.817, 18.35], [8.951, 1.742, 20.74], [10.388, 7.154, 17.2], [0.391, 8.77, 18.215], [3.706, 9.761, 22.504], [0.205, 7.317, 22.556], [7.627, 0.7, 14.724], [9.023, 4.492, 18.403], [5.459, 9.71, 20.547], [5.452, 1.738, 20.743], [7.168, 10.682, 18.817], [8.955, 8.463, 22.13], [7.201, 5.874, 21.03], [10.599, 5.858, 18.9], [9.899, 7.391, 12.138], [3.701, 0.625, 21.026], [7.192, 4.507, 22.507], [1.958, 9.71, 20.542], [1.484, 0.693, 16.652], [5.448, 3.213, 22.132], [8.565, 7.897, 18.094], [0.144, 0.643, 18.923], [2.456, 7.446, 15.42], [8.943, 4.462, 20.549], [7.206, 7.315, 22.558], [1.949, 4.46, 20.546], [7.098, 1.735, 16.415], [0.194, 4.507, 22.503], [3.697, 4.51, 22.504], [2.699, 3.696, 16.904], [-0.065, 10.069, 15.144], [9.083, 6.753, 14.219], [5.15, 3.948, 13.695], [8.953, 5.708, 16.724], [9.022, 0.438, 16.824], [5.729, 8.968, 14.35], [8.722, 2.402, 13.731], [4.503, 10.196, 15.025], [6.184, 4.648, 14.931], [2.447, 0.305, 11.885], [7.457, 9.532, 14.462], [3.398, 5.358, 12.883], [4.171, 6.885, 14.416], [7.992, 8.313, 15.601], [2.949, 9.472, 14.4], [1.975, 9.506, 12.916]]}, "run_times": ["melt and quench of 2 cells with the learned potential PET-MAD, 64 runs (160 atoms): 2,497 to 6,176 s each on 4 vCPUs (AMD EPYC, Intel Xeon).", "r²SCAN relaxation, 125 runs (160 atoms): 102 to 936 s each on 16 vCPUs (AMD EPYC, Intel Xeon).", "HSE06 single point, 4 runs (160 atoms): 386 to 855 s each on 16 vCPUs (AMD EPYC, Intel Xeon)."]}